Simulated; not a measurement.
{"formula": "Li2AgCl3", "space_group": "Fdd2", "property": "band gap", "method": {"name": "HSE06, without phonons or spin–orbit coupling, but for the values that name the coupling", "program": "dft"}, "structure": {"cell": {"a": 8.006, "b": 24.004, "c": 11.123}, "sites": [["Li", "8a", 0, 0, -0.001], ["Li", "8a", 0, 0, 0.5], ["Li", "16b", 0.0005, 0.1648, 0.4983], ["Ag", "16b", 0.0063, 0.3295, 0.4966], ["Cl", "16b", 0.0016, 0.2412, 0.3637], ["Cl", "16b", 0.0159, 0.0789, 0.8746], ["Cl", "16b", 0.0183, 0.4179, 0.8815]], "relaxed_in": "r²SCAN", "starting_structure": "a calculated one from the Alexandria database"}, "values": {"band_gap_eV": 4.66, "gap_type": "direct", "valence_top_at": "Γ", "conduction_bottom_at": "Γ", "least_direct_gap_eV": 4.66, "band_gap_with_spin_orbit_eV": 4.62}, "ground_state": {"method": "r²SCAN", "program": "dft", "energy_above_hull_meV_per_atom": 19, "band_gap_eV": 3.63, "magnetic_order": "none"}, "notes_on_the_results": {"notes": ["The gap with spin–orbit coupling is HSE06's, less the 0.04 eV that the coupling takes from the gap in r²SCAN on this structure."], "on_the_method": {"known_error": "In our tests on ten ionic halides to which it gave 4 to 6 eV, HSE06 was 1.1 to 2.6 eV narrower than the measured band gap."}}, "run_times": {"this_property": ["HSE06 single point with band energies (24 atoms, 15 k-points, bands at 4 k-points): 74 s on 16 vCPUs (Intel Xeon).", "r²SCAN+SOC single point with band energies (24 atoms, 25 k-points, with a search for the band edges over many further k-points): 66 s on 16 vCPUs (AMD EPYC).", "Together these used 37 vCPU-minutes.", "Of these, the runs added for a study of the band edges with spin–orbit coupling (methods run: r²SCAN+SOC) used 18 vCPU-minutes.", "A calculation may also rest on runs that weren't added for it."]}}